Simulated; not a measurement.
{"series": "Guests put into the same voids of amorphous W₆₄B₂₀N₁₆, in which only the guest changes", "guest": "P", "host": "amorphous W₆₄B₂₀N₁₆", "what": "One extra P atom, put in turn into each cell's roomiest void and the roomiest that lies 4.5 Å or more from that, and the lowest way that was found out of the place in which it comes to rest. That can be the site of a host atom, which it has pushed away. These are single hops, often uphill or with neighbours moving too, and not a path across the film.", "method": "Plane-wave PAW DFT in our DFT code, in neutral cells at the host's own lattice, with a Gaussian smearing of 0.1 eV and no vibrational terms. r²SCAN relaxed the atoms to about 0.025 eV/Å, and ran climbing-image elastic bands to 0.06, at the one k-point (¼, ¼, ¼) and without the program's default test that a top has only one unstable direction. Its energies are single points with a search for lower electronic states, on a shifted 2×2×2 mesh, with a smooth cutoff centred on 510 eV, and are extrapolated to no smearing. PBEsol and RPBE have the same structures, scaled to the host's volume in that functional, with no relaxation or search of their own, so a very low barrier can come out negative. They start from r²SCAN's state, or for a foreign guest from V to Ni afresh, with a moment on it.", "search": "The learned potential PET-MAD-S 1.6 let the guest fall, up to six times, to any lower state that it found within 2 Å or behind a barrier under 0.3 eV. It then pulled it in up to 16 directions until it rested in a well 2 Å or more away, and relaxed up to six of those paths. r²SCAN ran up to four of the lowest. From r²SCAN's start, another learned potential then made bands to up to 32 points around the guest, and r²SCAN ran up to three of the lowest. Where r²SCAN met a lower start, both searches proposed again from there, for up to six rounds in all. r²SCAN's lowest band from the last start that moves the guest 1.8 Å or more is given, with any that ends in a well preferred.", "definitions": "The solution energy is the cell's with the guest, less the host's and that of an atom of the guest's element. Where the host relaxed to a lower state once the guest was taken out, that state is the reference (host_settled_by_eV). The barrier is the path's top over its start, and the top over the element is the sum of those two. Any settling of the glass along the path counts in its top and end. Where the guest's resting place includes the chief moves of a still lower state, which the same cell reached once a guest was taken out in another run, that one is the reference (host_settled_in_another_run_by_eV). An element's reference is its crystal, relaxed in each functional: black P, which swells by over 30% in RPBE. A rate is (kT/h) exp(−barrier/kT), with that prefactor assumed, for a guest that is already at the start. It ignores the hop back, and so is no rate of diffusion. Neighbours lie within 0.45 Å of the sum of the two covalent radii. Charges and volumes are Bader's, and are null where the program warned of unstable basins at or beside the guest, and for Be, whose charges proved erratic. Moments are Hirshfeld's, and in a host that is otherwise no magnet a small one on the cell alone may be an artefact. atoms_near lists those within 3.6 Å of the guest, by their x, y and z from it in Å. band is at the one k-point, and gives each image's distance of the guest from its start in Å, and its energy in eV. Of the other bands, an unfinished one was usually stopped as too high, so its top is no saddle, and one to no well ends under 0.05 eV below its top. band's_warnings are the program's own codes. estimated_change_at_a_relaxed_volume_eV comes from the pressures and the bulk modulus, and isn't included in any value.", "lab_check": "This missed its check. It rests on three loose measurements of Cu's activation energy, with a mark of 25% on average. The last probably includes the energy of solution, and our mean top over the element is 58% under it. We found no value that we could use for amorphous Ta–N, Ta–Si–N, Ti–Si–N, W–N or a carbide. In 32 scored cases in metallic glasses the same barrier was on average 53% off, and too low in all. So these single hops' barriers and rates shouldn't be taken for those of long-range diffusion. No solution energy was checked.", "known_errors": "Sites differ, so in nitrides and carbides a case's mean solution energy has a standard error of about 0.24 eV (34% of its typical size), and its mean barrier one of 0.23 eV (18%). In other hosts those are 0.16 eV (26%) and 0.18 eV (16%). A missed path leaves a barrier too high, and a missed site leaves a solution energy too high and usually its barrier too low. A settling of the glass that no run exposed counts as binding, and leaves a solution energy too low. The later rounds of the search lowered the first round's top by over 0.1 eV in 161 of 791 voids. In 5% of hops the motion across the top is chiefly the host's, so the barrier of the guest's own step may differ. In 15 cases, a search twice as hard from another seed moved 90 solution energies by a mean of 0.24 eV (31% of their mean size): 22 down and 14 up by over 0.1 eV, and at worst by 2.0. It moved 88 barriers by a mean of 0.29 eV (22% of their mean size): 22 down and 24 up by over 0.1 eV, and at worst by 2.5. It moved those 15 cases' mean barriers by a mean of 0.16 eV (12% of their mean size). Going from the one k-point to the mesh moved 1309 barriers of voids and vacancies by a mean of 0.05 eV (5% of their mean size), and a 3×3×3 mesh then moved 16 voids' barriers by a mean of 0.02 eV (1% of their mean size). VASP's r²SCAN, on the same structures, differed from 23 barriers by a mean of 0.005 eV (0.5% of their mean size). The test of a top's order left 13 voids' barriers unchanged, 12 of them in metallic glasses. Three more, in trial cells of nitrides, gave no comparison, as the repeat found a lower start. No larger cell was tried.", "the_host": {"cells": "3 periodic cells with no surface, chosen from four or five for a low energy and no strong Bragg peak, though so small a cell can be partly ordered or demixed. Learned potentials quenched them from the melt (NEP89, under 1 GPa, at about 10 and 200 K/ps; PET-MAD-S 1.6 at about 400 K/ps), with springs to keep hot anions from pairing. The learned PET-MAD-S 1.6 annealed each briefly and kept whichever of 630 or more local disturbances, swaps of unlike atoms among them, lowered it, and r²SCAN relaxed it to about zero stress. Such a glass can still settle further, and a deposited film can be more porous, less pure or crystalline.", "atoms_in_a_cell": {"B": 22, "N": 18, "W": 70}, "in_r²SCAN_without_spin": {"density_g_cm3": 16.06, "one_cell's_rough_bulk_modulus_GPa": 290, "states_at_the_Fermi_level_per_eV_and_atom": 0.43, "mean_Bader_charges_e": {"B": -0.95, "N": -1.54, "W": 0.7}}}, "over_the_voids": {"solution_energy_eV": {"count": 6, "r²SCAN's_range": [-1.13, 0.95], "r²SCAN's_standard_error": 0.3, "methods'_agreement_beyond_0.05_eV": {"on_each_member's_sign": {"agree": 5, "disagree": 1}, "on_each_pair's_order": {"agree": 15, "disagree": 0}}}, "barrier_eV": {"count": 6, "r²SCAN's_range": [0.71, 2.7], "r²SCAN's_standard_error": 0.28, "methods'_agreement_beyond_0.05_eV": {"on_each_member's_sign": {"agree": 6, "disagree": 0}, "on_each_pair's_order": {"agree": 14, "disagree": 0, "too_close_to_tell": 1}}}, "top_over_the_element_eV": {"count": 6, "r²SCAN's_range": [0.76, 2.83], "r²SCAN's_standard_error": 0.3, "methods'_agreement_beyond_0.05_eV": {"on_each_member's_sign": {"agree": 6, "disagree": 0}, "on_each_pair's_order": {"agree": 14, "disagree": 0, "too_close_to_tell": 1}}}}, "voids": [{"cell": 1, "solution_energy_eV": {"r²SCAN": -1.13, "PBEsol": -1.47, "RPBE": -0.96}, "barrier_eV": {"r²SCAN": 1.89, "PBEsol": 2.0, "RPBE": 1.79}, "top_over_the_element_eV": {"r²SCAN": 0.76, "PBEsol": 0.52, "RPBE": 0.83}, "end_over_start_eV": {"r²SCAN": 1.4, "PBEsol": 1.47, "RPBE": 1.28}, "log10_of_the_hop's_rate_per_s": {"100 °C": {"r²SCAN": -12.7, "PBEsol": -14.1, "RPBE": -11.3, "spread": 2.8}, "400 °C": {"r²SCAN": -1.0, "PBEsol": -1.8, "RPBE": -0.3, "spread": 1.5}}, "host_settled_by_eV": {"r²SCAN": 0.24}, "in_r²SCAN": {"start's_distance_from_the_void_Å": 0.7, "at_the_start": {"neighbours": {"W": {"count": 8, "shortest_Å": 2.4, "mean_Å": 2.57}}, "charge_e": -1.01, "volume_Å³": 14.8, "moment_μB": 0.0}, "host_atoms_displaced_over_1_Å_at_the_start": {"B": 2, "N": 1}, "rise_in_the_cell's_pressure_on_insertion_GPa": 1.59, "estimated_change_at_a_relaxed_volume_eV": {"solution_energy": -0.05, "barrier": -0.08}, "at_the_top": {"neighbours": {"B": {"count": 1, "shortest_Å": 2.09, "mean_Å": 2.09}, "W": {"count": 7, "shortest_Å": 2.25, "mean_Å": 2.57}}, "charge_e": -0.87, "volume_Å³": 14.0, "moment_μB": 0.0, "atoms_near": "B -0.65 1.54 -1.25; W -0.60 -2.13 0.37; W -0.04 2.08 0.90; W 1.60 0.84 -1.45; W -2.38 0.36 0.01; N 1.42 -2.13 -0.16; W 1.80 -1.01 1.60; N 2.11 2.05 0.35; W -1.15 -0.05 -2.84; W 0.78 -2.01 -2.21; W 0.26 0.57 3.41; B -0.37 3.31 -0.96"}, "moving_most_across_the_top": "the guest", "at_the_end": {"neighbours": {"B": {"count": 1, "shortest_Å": 1.94, "mean_Å": 1.94}, "W": {"count": 6, "shortest_Å": 2.29, "mean_Å": 2.41}}, "charge_e": -1.1, "volume_Å³": 13.9, "moment_μB": 0.0}, "jump_Å": 2.72, "neighbours_left_behind": 5, "other_atoms_that_moved_over_1_Å": [], "band": [[0.0, 0.0], [0.1, 0.2], [0.1, 0.23], [0.5, 0.69], [1.0, 1.27], [1.7], [2.1, 1.99], [2.5, 1.83], [2.7, 1.57]], "other_bands'_tops_eV": ["2.21", "2.01 (to no well)", "2.33 (unfinished)", "2.35 (unfinished)", "2.76 (unfinished)"], "moved_with_spin": false, "rise_in_the_cell's_pressure_from_start_to_top_GPa": 1.07}}, {"cell": 1, "took_the_site_of_a_host_atom": "B", "solution_energy_eV": {"r²SCAN": -0.29, "PBEsol": -0.63, "RPBE": -0.2}, "barrier_eV": {"PBEsol": 2.31, "RPBE": 1.99}, "top_over_the_element_eV": {"PBEsol": 1.68, "RPBE": 1.79}, "end_over_start_eV": {"PBEsol": 2.06, "RPBE": 1.81}, "log10_of_the_hop's_rate_per_s": {"100 °C": {"r²SCAN": -16.4, "PBEsol": -18.3, "RPBE": -14.0, "spread": 4.3}, "400 °C": {"r²SCAN": -3.1, "PBEsol": -4.2, "RPBE": -1.7, "spread": 2.5}}, "host_settled_in_another_run_by_eV": {"r²SCAN": 0.1}, "in_r²SCAN": {"start's_distance_from_the_void_Å": 5.1, "at_the_start": {"neighbours": {"W": {"count": 8, "shortest_Å": 2.39, "mean_Å": 2.56}}, "charge_e": -1.06, "volume_Å³": 14.8, "moment_μB": 0.0}, "host_atoms_displaced_over_1_Å_at_the_start": {"B": 1, "W": 1}, "rise_in_the_cell's_pressure_on_insertion_GPa": 2.14, "estimated_change_at_a_relaxed_volume_eV": {"solution_energy": -0.06, "barrier": -0.23}, "at_the_top": {"neighbours": {"W": {"count": 5, "shortest_Å": 2.4, "mean_Å": 2.47}}, "charge_e": -0.77, "volume_Å³": 16.5, "moment_μB": 0.0}, "moving_most_across_the_top": "N, 2.8 Å from the guest", "at_the_end": {"neighbours": {"W": {"count": 6, "shortest_Å": 2.37, "mean_Å": 2.55}}, "charge_e": -0.88, "volume_Å³": 16.7, "moment_μB": 0.0}, "jump_Å": 2.26, "neighbours_left_behind": 5, "other_atoms_that_moved_over_1_Å": ["N 2.1"], "band": [[0.0, 0.0], [0.1, 0.13], [0.2, 0.59], [0.6, 1.16], [1.2, 1.73], [1.6, 1.9], [1.8, 1.98], [2.0, 2.07], [2.1, 2.15], [2.2, 2.05], [2.3, 1.98]], "other_bands'_tops_eV": ["2.58", "2.59 (unfinished)", "2.95 (unfinished)", "3.03 (unfinished)", "3.74 (unfinished)"], "moved_with_spin": false, "rise_in_the_cell's_pressure_from_start_to_top_GPa": 2.41}}, {"cell": 2, "solution_energy_eV": {"r²SCAN": -0.61, "PBEsol": -1.01, "RPBE": -0.4}, "barrier_eV": {"r²SCAN": 1.56, "PBEsol": 1.58, "RPBE": 1.31}, "top_over_the_element_eV": {"r²SCAN": 0.95, "PBEsol": 0.57, "RPBE": 0.91}, "end_over_start_eV": {"r²SCAN": 1.23, "PBEsol": 1.21, "RPBE": 1.01}, "log10_of_the_hop's_rate_per_s": {"100 °C": {"r²SCAN": -8.2, "PBEsol": -8.5, "RPBE": -4.8, "spread": 3.7}, "400 °C": {"r²SCAN": 1.4, "PBEsol": 1.3, "RPBE": 3.3, "spread": 2.0}}, "in_r²SCAN": {"start's_distance_from_the_void_Å": 0.8, "at_the_start": {"neighbours": {"B": {"count": 1, "shortest_Å": 1.94, "mean_Å": 1.94}, "W": {"count": 7, "shortest_Å": 2.4, "mean_Å": 2.58}}, "charge_e": -0.81, "volume_Å³": 14.2, "moment_μB": 0.0, "atoms_near": "B -1.27 -0.81 1.22; W 2.22 -0.36 0.84; W 0.84 -1.80 -1.43; W 0.82 2.27 0.47; N -1.67 0.16 -1.93; W -0.27 1.67 -1.96; W -1.80 1.27 1.51; W -2.08 -1.56 -0.83; W 0.17 -2.49 1.22; N -1.44 2.47 -0.25; N 1.10 -1.06 2.50; N 2.62 -0.55 -1.26; N 2.84 1.64 0.42; W -0.67 -0.68 3.42"}, "host_atoms_displaced_over_1_Å_at_the_start": {"N": 2}, "rise_in_the_cell's_pressure_on_insertion_GPa": 1.26, "estimated_change_at_a_relaxed_volume_eV": {"solution_energy": -0.03, "barrier": -0.12}, "at_the_top": {"neighbours": {"B": {"count": 1, "shortest_Å": 1.99, "mean_Å": 1.99}, "W": {"count": 4, "shortest_Å": 2.35, "mean_Å": 2.51}}, "charge_e": -0.63, "volume_Å³": 15.5, "moment_μB": 0.0}, "moving_most_across_the_top": "the guest", "at_the_end": {"neighbours": {"B": {"count": 1, "shortest_Å": 2.13, "mean_Å": 2.13}, "W": {"count": 7, "shortest_Å": 2.35, "mean_Å": 2.64}}, "charge_e": -0.74, "volume_Å³": 14.6, "moment_μB": 0.0}, "jump_Å": 2.05, "neighbours_left_behind": 4, "other_atoms_that_moved_over_1_Å": ["N 1.1"], "band": [[0.0, 0.0], [0.0, 0.07], [0.1, 0.03], [0.1, 0.09], [0.2, 0.43], [0.7, 1.18], [1.2], [1.7, 1.47], [2.0, 1.31]], "other_bands'_tops_eV": ["2.30", "2.39 (to no well)", "1.90 (unfinished)", "2.78 (unfinished)", "2.73 (unfinished)"], "moved_with_spin": false, "rise_in_the_cell's_pressure_from_start_to_top_GPa": 1.75}}, {"cell": 2, "doubts": ["Some of these results are doubtful; see the notes after them."], "barrier_eV": {"PBEsol": 1.52, "RPBE": 1.31}, "end_over_start_eV": {"r²SCAN": -0.82, "PBEsol": -0.83, "RPBE": -0.7}, "log10_of_the_hop's_rate_per_s": {"100 °C": {"r²SCAN": -7.1, "PBEsol": -7.6, "RPBE": -4.8, "spread": 2.8}, "400 °C": {"r²SCAN": 2.1, "PBEsol": 1.8, "RPBE": 3.4, "spread": 1.6}}, "in_r²SCAN": {"start's_distance_from_the_void_Å": 1.3, "at_the_start": {"neighbours": {"B": {"count": 1, "shortest_Å": 1.86, "mean_Å": 1.86}, "W": {"count": 7, "shortest_Å": 2.27, "mean_Å": 2.58}}, "charge_e": -1.02, "volume_Å³": 13.7, "moment_μB": 0.0}, "host_atoms_displaced_over_1_Å_at_the_start": {"N": 1}, "rise_in_the_cell's_pressure_on_insertion_GPa": 2.4, "estimated_change_at_a_relaxed_volume_eV": {"solution_energy": -0.1, "barrier": -0.07}, "at_the_top": {"neighbours": {"B": {"count": 1, "shortest_Å": 1.84, "mean_Å": 1.84}, "W": {"count": 6, "shortest_Å": 2.34, "mean_Å": 2.45}}, "charge_e": -1.24, "volume_Å³": 14.1, "moment_μB": 0.0}, "moving_most_across_the_top": "B, 1.8 Å from the guest", "at_the_end": {"neighbours": {"W": {"count": 7, "shortest_Å": 2.41, "mean_Å": 2.52}}, "charge_e": -1.06, "volume_Å³": 15.6, "moment_μB": 0.0}, "jump_Å": 3.96, "neighbours_left_behind": 6, "other_atoms_that_moved_over_1_Å": ["N 2.0", "B 1.2", "W 1.2"], "band": [[0.0, 0.0], [0.6, 1.37], [0.5, 0.01], [1.0, -0.38], [1.5, -0.09], [1.4, -0.26], [2.2, -0.07], [2.9, -0.09], [3.3, 0.17], [3.4, 0.06], [4.0, -0.65]], "band's_warnings": ["neb_end_point"], "other_bands'_tops_eV": ["1.89", "1.79 (unfinished)", "3.05 (unfinished)"], "proposed_paths_that_gave_no_band": 1, "moved_with_spin": false, "rise_in_the_cell's_pressure_from_start_to_top_GPa": 0.83}, "notes_on_the_results": {"doubts": ["The motion across the top is chiefly that of other atoms, so the barrier of the hopping atom's own step may differ."]}}, {"cell": 3, "took_the_site_of_a_host_atom": "B", "solution_energy_eV": {"r²SCAN": 0.13, "RPBE": 0.24}, "barrier_eV": {"r²SCAN": 2.7, "PBEsol": 2.94, "RPBE": 2.6}, "top_over_the_element_eV": {"r²SCAN": 2.83, "PBEsol": 2.59, "RPBE": 2.84}, "end_over_start_eV": {"r²SCAN": 1.77, "PBEsol": 2.16, "RPBE": 1.62}, "log10_of_the_hop's_rate_per_s": {"100 °C": {"r²SCAN": -23.6, "PBEsol": -26.8, "RPBE": -22.2, "spread": 4.6}, "400 °C": {"r²SCAN": -7.1, "PBEsol": -8.8, "RPBE": -6.3, "spread": 2.5}}, "in_r²SCAN": {"start's_distance_from_the_void_Å": 1.7, "at_the_start": {"neighbours": {"B": {"count": 1, "shortest_Å": 1.97, "mean_Å": 1.97}, "W": {"count": 7, "shortest_Å": 2.44, "mean_Å": 2.6}}, "charge_e": -0.81, "volume_Å³": 15.0, "moment_μB": 0.0}, "host_atoms_displaced_over_1_Å_at_the_start": {"B": 1, "W": 1}, "rise_in_the_cell's_pressure_on_insertion_GPa": 1.39, "estimated_change_at_a_relaxed_volume_eV": {"solution_energy": -0.03, "barrier": -0.1}, "at_the_top": {"neighbours": {"W": {"count": 4, "shortest_Å": 2.31, "mean_Å": 2.42}}, "charge_e": -0.74, "volume_Å³": 16.9, "moment_μB": 0.0}, "moving_most_across_the_top": "N, 2.8 Å from the guest", "at_the_end": {"neighbours": {"W": {"count": 5, "shortest_Å": 2.33, "mean_Å": 2.48}}, "charge_e": -0.88, "volume_Å³": 18.1, "moment_μB": 0.0}, "jump_Å": 2.48, "neighbours_left_behind": 6, "other_atoms_that_moved_over_1_Å": ["N 2.7"], "band": [[0.0, 0.0], [0.2, 0.45], [0.7, 1.29], [1.2, 1.57], [1.3, 1.74], [1.4, 2.23], [1.5, 2.66], [1.8, 2.64], [2.3, 2.26], [2.5, 1.91], [2.5, 1.82]], "other_bands'_tops_eV": ["2.76", "2.78", "2.85", "2.92", "2.93 (unfinished)", "3.02 (unfinished)"], "moved_with_spin": false, "rise_in_the_cell's_pressure_from_start_to_top_GPa": 1.59}}, {"cell": 3, "solution_energy_eV": {"r²SCAN": 0.95, "PBEsol": 0.9, "RPBE": 1.0}, "barrier_eV": {"r²SCAN": 0.71, "PBEsol": 0.52, "RPBE": 0.61}, "top_over_the_element_eV": {"r²SCAN": 1.67, "PBEsol": 1.42, "RPBE": 1.61}, "end_over_start_eV": {"r²SCAN": 0.62, "PBEsol": 0.24, "RPBE": 0.61}, "log10_of_the_hop's_rate_per_s": {"100 °C": {"r²SCAN": 3.2, "PBEsol": 5.8, "RPBE": 4.6, "spread": 2.6}, "400 °C": {"r²SCAN": 7.8, "PBEsol": 9.2, "RPBE": 8.6, "spread": 1.4}}, "in_r²SCAN": {"start's_distance_from_the_void_Å": 2.1, "at_the_start": {"neighbours": {"W": {"count": 5, "shortest_Å": 2.27, "mean_Å": 2.41}}, "charge_e": -0.79, "volume_Å³": 15.4, "moment_μB": 0.0}, "host_atoms_displaced_over_1_Å_at_the_start": {"B": 1, "N": 1, "W": 2}, "rise_in_the_cell's_pressure_on_insertion_GPa": 3.66, "estimated_change_at_a_relaxed_volume_eV": {"solution_energy": -0.2, "barrier": 0.04}, "at_the_top": {"neighbours": {"W": {"count": 6, "shortest_Å": 2.31, "mean_Å": 2.53}}, "charge_e": -0.65, "volume_Å³": 14.3, "moment_μB": 0.0}, "moving_most_across_the_top": "the guest", "at_the_end": {"neighbours": {"B": {"count": 1, "shortest_Å": 2.24, "mean_Å": 2.24}, "N": {"count": 1, "shortest_Å": 1.69, "mean_Å": 1.69}, "W": {"count": 6, "shortest_Å": 2.31, "mean_Å": 2.57}}, "charge_e": 0.16, "volume_Å³": 11.4, "moment_μB": 0.0}, "jump_Å": 2.16, "neighbours_left_behind": 2, "other_atoms_that_moved_over_1_Å": ["W 1.0"], "band": [[0.0, 0.0], [0.8, 0.61], [1.2, 0.62], [1.5], [1.9, 0.72], [2.1, 0.61], [2.2, 0.52]], "other_bands'_tops_eV": ["0.84", "0.85", "0.94", "0.94", "0.94", "1.11 (unfinished)"], "moved_with_spin": false, "rise_in_the_cell's_pressure_from_start_to_top_GPa": -0.36}}], "run_times": ["a search for paths on the learned potential PET-MAD-S 1.6 (111 atoms): 6,400 s on 16 vCPUs (AMD EPYC).", "r²SCAN relaxations and elastic bands in our DFT code, for a guest in a void, 22 runs (111 atoms): 20 to 153 s each on one H100.", "searches for saddles and their ends with a learned potential, and not DFT, 11 runs (111 atoms): 90 to 207 s each on one shared H100.", "a search for paths on the learned potential PET-MAD-S 1.6, 5 runs (111 atoms): 1,412 to 2,469 s each on 4 vCPUs (AMD EPYC, Intel Xeon).", "searches for lower electronic states, and single points in r²SCAN, PBEsol and RPBE, in our DFT code, 7 runs (110 to 111 atoms): 34 to 129 s each on one H100.", "r²SCAN relaxation of an element's crystal in our DFT code (4 atoms): 27 s on 8 vCPUs (AMD EPYC).", "PBEsol relaxation of an element's crystal in our DFT code (4 atoms): 21 s on 8 vCPUs (AMD EPYC).", "RPBE relaxation of an element's crystal in our DFT code (4 atoms): 36 s on 8 vCPUs (AMD EPYC).", "searches for lower electronic states, and single points in r²SCAN, PBEsol and RPBE, in our DFT code, 3 runs (110 atoms): 34 to 39 s each on one H200."]}